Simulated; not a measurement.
{"formula": "ZrFe6Sn6", "space_group": "P6/mmm", "property": "Mössbauer parameters", "of": {"nucleus": "119Sn"}, "method": {"name": "r²SCAN", "program": "dft", "known_error": "In our tests its isomer shifts missed 27 measured ones by 0.12 mm/s on average, and its splittings were typically a quarter off, and too large for tin(II)."}, "notes": ["The parameters are for atoms at rest. Velocities are for the γ ray of 23.87 keV. The splitting has the sign of eQVzz, for the excited level's tabulated quadrupole moment Q of −132 mb (Stone, IAEA, INDC(NDS)-0833, 2021). A site's number counts its element's sites in the structure's order.", "The hyperfine field rests on the calculated magnetic order, leaves out its orbital and dipolar parts, and isn't given as a value. At Sb in Pd₂MnSb it was 15% too large (Phys. Rev. C 13, OSTI 7362589).", "The isomer shift is against CaSnO₃ or SnO₂, from the density at the nucleus by a straight line that is fitted to the measured shifts of 27 sites. How well it ranks similar crystals hasn't been tested.", "Spin–orbit coupling is left out, which can move the gradients at and beside Sn. In our tests it moved some heavy elements' by next to nothing, and Bi's in Bi₂Se₃ by over half.", "The gradients are those of the magnetic state, whose order, uneven filling of the orbitals or slight distortion can give a site a gradient or an asymmetry that the structure's symmetry forbids.", "The remaining notes are on the crystal's structure and ground state.", "r²SCAN puts the magnetic metals Cr, Fe and Co too low in energy beside many of their compounds, so one that has been made can seem unstable, most of all where that element is among its competing phases. r²SCAN puts grey tin, the reference for Sn, about 0.1 eV per atom too far below white tin, the metal (against the real difference in Mehl et al., arXiv:2010.07168). So a metal's formation energy can be about 0.1 eV too high for each Sn atom, as our fit to measured intermetallics also finds, with a wide scatter. That changes its energy above the hull only where elemental Sn is a competing phase.", "r²SCAN can give a metal moments that are too large, or that the real one lacks, and can choose the wrong order."], "values": {"sites": {"Sn1": {"isomer_shift_mm_per_s": 1.54, "quadrupole_splitting_mm_per_s": 1.0, "Vzz_1e21_V_per_m2": -12.0, "asymmetry": 0, "Vzz_axis": "along c", "contact_hyperfine_field_T": null}, "Sn2": {"isomer_shift_mm_per_s": 1.85, "quadrupole_splitting_mm_per_s": 1.8, "Vzz_1e21_V_per_m2": -21.7, "asymmetry": 0, "Vzz_axis": "along c", "contact_hyperfine_field_T": null}, "Sn3": {"isomer_shift_mm_per_s": 1.81, "quadrupole_splitting_mm_per_s": 0.46, "Vzz_1e21_V_per_m2": -5.51, "asymmetry": 0, "Vzz_axis": "along c (along its bonds to Sn and Zr)", "contact_hyperfine_field_T": null}}, "mean_isomer_shift_mm_per_s": 1.73}, "structure": {"cell": {"a": 5.361, "c": 8.937}, "sites": [["Zr", "1a", 0, 0, 0], ["Fe", "6i", 0.5, 0, 0.2478], ["Sn", "2c", "1/3", "2/3", 0], ["Sn", "2d", "1/3", "2/3", 0.5], ["Sn", "2e", 0, 0, 0.328]], "relaxed_in": "r²SCAN", "starting_structure": "a calculated one from the Materials Project"}, "ground_state": {"method": "r²SCAN", "program": "dft", "energy_above_hull_meV_per_atom": 59, "magnetic_order": "antiferromagnetic"}, "notes_on_the_results": {"notes": ["At Sn1 the calculation gives a contact hyperfine field of zero.", "At Sn2 the calculation gives a contact hyperfine field of zero.", "At Sn3 the calculation gives a contact hyperfine field of size 66.0 T.", "By Löwdin's projections, Sn1's valence shell holds 1.37 s and 3.15 p electrons, of which the p orbital along the axis of Vzz holds 1.18 electrons, and the two across it 0.99 each on average; Sn2's valence shell holds 1.47 s and 2.86 p electrons, of which the p orbital along the axis of Vzz holds 1.18 electrons, and the two across it 0.84 each on average; Sn3's valence shell holds 1.48 s and 3.04 p electrons, of which the p orbital along the axis of Vzz holds 1.01 electrons, and the two across it 1.01 each on average. These counts move charge from anions to cations, so they compare only between sites with like neighbours, and to about 0.03 electron. In our tests such counts followed large changes of a gradient, but not always those of about 10%. In a few test crystals an s electron was worth about +3.6 mm/s of shift, and a p electron −0.4."]}, "run_times": {"this_property": ["r²SCAN single point with electric field gradients, 2 runs (13 atoms, spin-polarised): 73 s (486 k-points) and 2.1 min (1,008 k-points) on 16 vCPUs (Intel Xeon).", "r²SCAN single point (13 atoms, 486 k-points, spin-polarised): 75 s on 16 vCPUs (Intel Xeon).", "Together these used 73 vCPU-minutes."]}}